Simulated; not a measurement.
{"material": "Rh(001) on PbWO₄(101) (scheelite structure)", "family": "metal films on oxides and halides", "design": {"metal": "Rh(001)", "substrate": "PbWO4(101)"}, "interface": "Rh(001) on PbWO₄(101) (scheelite structure)", "metal_structure": "fcc", "model": "A clean film on a clean face, at 0 K. It is strained to a common cell with at least six of its atoms to a layer, and never to a smaller one or a multiple of that, even where the two lattices match, so it usually meets the face at many different sites. The work of adhesion is the work to part them, or twice the metal's surface energy if that is less. The contact angle follows from it by the Young–Dupré equation.", "method": "r²SCAN+rVV10 with PAW at 450 eV, in the DFT code. The learned potential PET-MAD searched for the face's reconstruction and the film's placing, and DFT relaxed the lowest that it found, with the ceramic's lower half held and the film's outer layers rigid. There is no dipole correction. Each material's crystal and surface energy, and an insulator's band edges, were calculated once beforehand, and aren't among this design's timed runs.", "check_against_measurements": {"summary": "The work of adhesion was compared with published wetting, mostly read at second hand (Harding 1970, Ogino 1973, Li 1992, Gladkikh 2015, and others). Nearly all is of liquid drops, whose works were divided by 0.78, the median ratio of the liquids' measured tensions to the calculated surface energies. On 46 pairs, changes were 0.73 J/m² off, against 0.84 for predicting none, but changes of substrate alone were no better than predicting none, and Fe, Co and Ni on silica came out about 1 J/m² too low. So the least change is supported only for a change of metal. A single contact angle, fitted to all pairs, does better, at 0.60. Pairs that reacted in the laboratory were left out, though some are allowed here, such as Ti on MgO. The angle was not scored, and the height and the barrier are unchecked. Three pairs that were found later, on Y₂O₃ and BaTiO₃, were missed by 0.4 to 0.6 J/m², and leave those figures nearly as they are. Only 16 of the listed crystals were compared, so the rest are unchecked, as are films of Sb, Bi and compounds.", "properties": {"work of adhesion": {"bar": "missed, with an error in a change of 0.73 J/m² where at most 0.45 was allowed, and 73% of signs right where 80% were needed", "least_change_taken_as_resolved": "0.8 J/m²"}}, "failed": {"a work of adhesion's change between two substrates": "an error in a change of 0.68 J/m², against a bar of 0.45 and 0.60 for predicting no change"}}, "warnings": ["There is no Hubbard U, and no spin unless the metal is a magnet, so electrons that pass to the oxide's cations are poorly described.", "There is no spin–orbit coupling, which weakens the bonds of metallic bismuth, and lowers the conduction edge of a compound of lead or bismuth."], "work_of_adhesion_J_per_m2": 1.02, "work_to_part_J_per_m2": 1.02, "work_to_part_before_sides_relax_J_per_m2": 1.23, "work_to_part_by_PET_MAD_J_per_m2": 0.58, "given_back_as_sides_relax_J_per_m2": {"film": 0.05, "ceramic": 0.16}, "contact_angle_degrees": 132, "metal_surface_energy_J_per_m2": 3.08, "ceramic_surface_energy_mean_of_both_faces_J_per_m2": 0.5, "first_layer_above_highest_ceramic_atom_angstrom": 2.1, "first_layer_to_nearest_ceramic_atom": {"Rh–Pb": {"least_angstrom": 2.73, "mean_angstrom": 3.22, "film_atoms": 10, "film_atoms_near_the_least": 6, "near_means_within_angstrom": 0.35}, "Rh–O": {"least_angstrom": 2.1, "mean_angstrom": 2.94, "film_atoms": 10, "film_atoms_near_the_least": 3, "near_means_within_angstrom": 0.35}, "Rh–W": {"least_angstrom": 3.57, "mean_angstrom": 4.04, "film_atoms": 10, "film_atoms_near_the_least": 6, "near_means_within_angstrom": 0.35}}, "in_the_top_angstrom_of_a_cell_of_the_bare_face": "3 O and 1 Pb", "area_angstrom2": 71.5, "film_principal_strains": [0.0177, -0.0205], "angle_as_laid_between_film_shortest_in_plane_bond_and_face_shortest_repeat_degrees": 0.0, "k_mesh": [5, 2, 1], "electron_barrier_with_HSE06_edges_eV": 2.21, "ceramic_HSE06_gap_on_its_mesh_eV": 4.36, "barrier_range_over_the_middle_atoms_eV": 0.37, "barrier_definition": "The bulk's HSE06 conduction edge, lined up on the electrostatic potential at the slab's middle atoms, less the slab's r²SCAN+rVV10 Fermi level. The range is the span of those atoms' line-ups. That span is between single sites of a thin, relaxed slab, and isn't the mean's error. In 173 test designs the innermost atoms alone moved the mean by at most about 0.25 eV.", "bulk_HSE06_and_r2SCAN_edges_seconds_on_16_CPUs": 376, "crystals": ["PbWO₄ is indexed in I41/a, with a = 5.452 Å, c = 11.933 Å, as DFT relaxed it. It started from the Crystallography Open Database's entry 9009813, which PET-MAD relaxed first."], "structure_relaxed_by_PET_MAD": {"cell_angstrom": [[2.092, 5.035, 0.0], [-12.115, 5.035, 0.0], [0.0, 0.0, 27.494]], "elements": ["Pb", "Pb", "O", "O", "O", "O", "O", "O", "W", "W", "O", "O", "O", "O", "W", "W", "O", "O", "O", "O", "O", "O", "Pb", "Pb", "Pb", "Pb", "O", "O", "O", "O", "O", "O", "W", "W", "O", "O", "O", "O", "W", "W", "O", "O", "O", "O", "O", "O", "Pb", "Pb", "Rh", "Rh", "Rh", "Rh", "Rh", "Rh", "Rh", "Rh", "Rh", "Rh", "Rh", "Rh", "Rh", "Rh", "Rh", "Rh", "Rh", "Rh", "Rh", "Rh", "Rh", "Rh", "Rh", "Rh", "Rh", "Rh", "Rh", "Rh", "Rh", "Rh", "Rh", "Rh", "Rh", "Rh", "Rh", "Rh", "Rh", "Rh", "Rh", "Rh"], "positions_angstrom": [[-4.394, 4.64, 5.634], [-9.405, 9.675, 5.634], [0.214, 3.898, 5.5], [-6.89, 3.898, 5.5], [-2.516, 3.131, 6.036], [-7.527, 8.166, 6.036], [-2.346, 5.927, 6.412], [-9.449, 5.927, 6.412], [-0.858, 3.158, 6.676], [-5.869, 8.193, 6.676], [-0.282, 1.444, 6.914], [-5.293, 6.478, 6.914], [-4.953, 3.486, 7.589], [-9.964, 8.52, 7.589], [-2.28, 6.827, 7.921], [-9.384, 6.827, 7.921], [-0.746, 4.036, 8.24], [-7.85, 4.036, 8.24], [-2.745, 1.899, 8.644], [-7.756, 6.934, 8.644], [-3.301, 5.908, 9.067], [-10.404, 5.908, 9.067], [1.266, 5.378, 9.182], [-5.837, 5.378, 9.182], [-2.209, 3.895, 10.332], [-9.333, 3.909, 10.435], [-4.785, 3.31, 10.515], [-9.702, 8.295, 10.51], [-0.291, 2.317, 10.766], [-5.324, 7.293, 11.098], [-0.262, 5.183, 11.332], [-7.19, 5.192, 11.623], [-5.758, 2.428, 11.722], [-10.815, 7.415, 11.594], [-3.05, 5.799, 12.082], [-10.18, 5.768, 11.975], [-2.871, 2.626, 12.707], [-7.808, 7.74, 12.764], [-2.203, 0.97, 12.91], [-7.235, 6.089, 13.151], [1.286, 3.365, 13.067], [-5.729, 3.372, 13.228], [-0.5, 1.19, 13.319], [-5.667, 6.224, 14.051], [-0.914, 5.098, 14.242], [-8.392, 5.301, 14.272], [-3.747, 4.484, 14.009], [-11.013, 4.522, 14.013], [-15.163, 10.782, 16.412], [-12.73, 9.759, 16.265], [-10.316, 8.736, 16.389], [-7.896, 7.752, 16.37], [-17.596, 11.752, 16.23], [-14.114, 13.245, 16.423], [-11.696, 12.287, 16.362], [-9.279, 11.281, 16.377], [-6.831, 10.272, 16.296], [-16.513, 14.246, 16.372], [-15.883, 12.508, 18.212], [-13.414, 11.505, 18.225], [-11.008, 10.511, 18.201], [-8.556, 9.522, 18.185], [-6.156, 8.48, 18.182], [-16.905, 10.006, 18.216], [-14.461, 9.005, 18.212], [-12.063, 8.021, 18.191], [-9.619, 6.979, 18.209], [-7.193, 5.969, 18.199], [-15.161, 10.759, 20.1], [-12.738, 9.752, 20.1], [-10.315, 8.745, 20.1], [-7.892, 7.738, 20.1], [-17.584, 11.766, 20.1], [-14.115, 13.277, 20.1], [-11.692, 12.27, 20.1], [-9.269, 11.263, 20.1], [-6.846, 10.256, 20.1], [-16.538, 14.284, 20.1], [-15.85, 12.521, 21.994], [-13.427, 11.514, 21.994], [-11.004, 10.508, 21.994], [-8.581, 9.5, 21.994], [-6.158, 8.494, 21.994], [-16.896, 10.004, 21.994], [-14.473, 8.997, 21.994], [-12.05, 7.99, 21.994], [-9.627, 6.983, 21.994], [-7.204, 5.976, 21.994]]}, "structure_relaxed_by_DFT": {"cell_angstrom": [[2.092, 5.035, 0.0], [-12.115, 5.035, 0.0], [0.0, 0.0, 27.494]], "elements": ["Pb", "Pb", "O", "O", "O", "O", "O", "O", "W", "W", "O", "O", "O", "O", "W", "W", "O", "O", "O", "O", "O", "O", "Pb", "Pb", "Pb", "Pb", "O", "O", "O", "O", "O", "O", "W", "W", "O", "O", "O", "O", "W", "W", "O", "O", "O", "O", "O", "O", "Pb", "Pb", "Rh", "Rh", "Rh", "Rh", "Rh", "Rh", "Rh", "Rh", "Rh", "Rh", "Rh", "Rh", "Rh", "Rh", "Rh", "Rh", "Rh", "Rh", "Rh", "Rh", "Rh", "Rh", "Rh", "Rh", "Rh", "Rh", "Rh", "Rh", "Rh", "Rh", "Rh", "Rh", "Rh", "Rh", "Rh", "Rh", "Rh", "Rh", "Rh", "Rh"], "positions_angstrom": [[-4.394, 4.64, 5.634], [-9.405, 9.675, 5.634], [0.214, 3.898, 5.5], [-6.89, 3.898, 5.5], [-2.516, 3.131, 6.036], [-7.527, 8.166, 6.036], [-2.346, 5.927, 6.412], [-9.449, 5.927, 6.412], [-0.858, 3.158, 6.676], [-5.869, 8.193, 6.676], [-0.282, 1.444, 6.914], [-5.293, 6.478, 6.914], [-4.953, 3.486, 7.589], [-9.964, 8.52, 7.589], [-2.28, 6.827, 7.921], [-9.384, 6.827, 7.921], [-0.746, 4.036, 8.24], [-7.85, 4.036, 8.24], [-2.745, 1.899, 8.644], [-7.756, 6.934, 8.644], [-3.301, 5.908, 9.067], [-10.404, 5.908, 9.067], [1.266, 5.378, 9.182], [-5.837, 5.378, 9.182], [-2.208, 3.885, 10.351], [-9.342, 3.913, 10.463], [-4.809, 3.317, 10.485], [-9.724, 8.319, 10.489], [-0.303, 2.297, 10.763], [-5.344, 7.27, 11.094], [-0.245, 5.156, 11.283], [-7.186, 5.148, 11.524], [-5.772, 2.437, 11.701], [-10.82, 7.421, 11.583], [-3.035, 5.816, 12.041], [-10.155, 5.787, 11.952], [-2.856, 2.607, 12.642], [-7.798, 7.691, 12.709], [-2.194, 0.948, 12.864], [-7.182, 6.051, 13.06], [1.259, 3.365, 13.053], [-5.739, 3.386, 13.202], [-0.503, 1.168, 13.313], [-5.602, 6.208, 13.947], [-0.979, 5.09, 14.156], [-8.308, 5.239, 14.184], [-3.711, 4.475, 13.976], [-10.98, 4.493, 14.048], [-15.167, 10.793, 16.357], [-12.737, 9.762, 16.196], [-10.332, 8.746, 16.333], [-7.897, 7.757, 16.318], [-17.608, 11.757, 16.137], [-14.112, 13.265, 16.352], [-11.693, 12.284, 16.32], [-9.277, 11.281, 16.306], [-6.838, 10.283, 16.21], [-16.53, 14.246, 16.314], [-15.878, 12.52, 18.155], [-13.418, 11.512, 18.161], [-11.011, 10.517, 18.142], [-8.565, 9.519, 18.121], [-6.158, 8.485, 18.123], [-16.912, 10.016, 18.144], [-14.465, 9.009, 18.146], [-12.064, 8.015, 18.15], [-9.622, 6.979, 18.138], [-7.198, 5.976, 18.136], [-15.164, 10.765, 20.042], [-12.741, 9.758, 20.042], [-10.318, 8.751, 20.042], [-7.896, 7.744, 20.042], [-17.587, 11.772, 20.042], [-14.118, 13.282, 20.042], [-11.695, 12.275, 20.042], [-9.272, 11.268, 20.042], [-6.849, 10.261, 20.042], [-16.541, 14.289, 20.042], [-15.853, 12.527, 21.936], [-13.43, 11.52, 21.936], [-11.007, 10.513, 21.936], [-8.584, 9.506, 21.936], [-6.161, 8.499, 21.936], [-16.899, 10.01, 21.936], [-14.476, 9.002, 21.936], [-12.053, 7.996, 21.936], [-9.63, 6.989, 21.936], [-7.207, 5.982, 21.936]]}, "run_times": ["search of a film's placings with PET-MAD (88 atoms): 120 s on 16 vCPUs (AMD EPYC).", "r²SCAN+rVV10 relaxation of a slab, 5 runs (40 to 88 atoms): 54 to 286 s each on 16 vCPUs (AMD EPYC).", "r²SCAN+rVV10 levels of a slab (88 atoms): 50 s on 16 vCPUs (AMD EPYC)."]}